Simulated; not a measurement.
{"series": "Core levels after adsorption of C4F8 on monoclinic HfO₂(-111)", "what_changes": "how the surface is ended", "about": "These values are gathered from the members' own records, and the series may have further members that aren't given here. A pair of members is compared in the methods that have both. The methods disagree on it if two put it in opposite orders, each by more than any stated margin, and it's otherwise too close to tell if one is within that margin. Signs are counted likewise. A percentage is null where the mean size is within the margin. Agreement between methods doesn't show that they're right.", "quantities": [{"quantity": "F 1s binding energy from the clean face's vacuum level, in eV", "methods_and_checks": ["Plane-wave PAW DFT in VASP 6.6.1, as the difference of total energies with and without a core hole, corrected on a surface for the hole's periodic images. Each functional takes the same structure, which r²SCAN+rVV10 in our DFT code relaxed, mostly from a learned potential's proposal. Each element's binding energies are tied to one measured line, so the functionals' agreement on their size shows little, and it's their changes between members that test them. The runs have a frozen core, and on our test molecules r²SCAN's 2p shifts of Al, Si, P and S were on average 6 to 7% larger than all-electron PySCF's, by up to 0.6 eV, and some metals' were off by as large a share or more. A small shift whose initial- and final-state parts nearly cancel can be off by a larger one. A member with unlike atoms of an element gives the sort that its note names. Unless the quantity names an element, that atom can be of another element from one member to the next, as the one that binds comes first. Outside metals each face has its own zero, its vacuum level, so a change of binding energy between faces includes that of their potentials, and spectra wouldn't show it as it stands. Members can differ in their site and coverage, and their own records have the known errors."], "members": [{"member": "bare monoclinic HfO₂(-111)", "note": "1s of F in C4F8, bonded to C, and to Hf of the surface; its sort is unchecked against measurements", "r²SCAN": 694.22, "HSE06": 694.26, "PBEsol": 694.09}, {"member": "hydroxylated monoclinic HfO₂(-111), with 2.3 terminal OH and 2.3 bridging OH per nm²", "note": "1s of F in C4F8, bonded to C, and to Hf of the surface; its sort is unchecked against measurements", "r²SCAN": 694.07, "HSE06": 694.11, "PBEsol": 693.93}], "agreement": {"margin": 0.1, "all methods": {"on_each_member's_sign": {"agree": 2, "disagree": 0}, "on_each_pair's_order": {"agree": 1, "disagree": 0}}, "HSE06 against r²SCAN": {"on_each_member's_sign": {"agree": 2, "disagree": 0}, "on_each_pair's_order": {"agree": 1, "disagree": 0}, "mean_difference": 0.04, "mean_absolute_difference_as_percent_of_the_mean_size": 0.0, "mean_absolute_difference_in_changes_between_members_as_percent_of_their_mean_size": 0.0}, "PBEsol against r²SCAN": {"on_each_member's_sign": {"agree": 2, "disagree": 0}, "on_each_pair's_order": {"agree": 1, "disagree": 0}, "mean_difference": -0.135, "mean_absolute_difference_as_percent_of_the_mean_size": 0.0, "mean_absolute_difference_in_changes_between_members_as_percent_of_their_mean_size": 6.7}}}, {"quantity": "shift from free C4F8's F bonded to C, in eV", "methods_and_checks": ["Plane-wave PAW DFT in VASP 6.6.1, as the difference of total energies with and without a core hole, corrected on a surface for the hole's periodic images. Each functional takes the same structure, which r²SCAN+rVV10 in our DFT code relaxed, mostly from a learned potential's proposal. Each element's binding energies are tied to one measured line, so the functionals' agreement on their size shows little, and it's their changes between members that test them. The runs have a frozen core, and on our test molecules r²SCAN's 2p shifts of Al, Si, P and S were on average 6 to 7% larger than all-electron PySCF's, by up to 0.6 eV, and some metals' were off by as large a share or more. A small shift whose initial- and final-state parts nearly cancel can be off by a larger one. A member with unlike atoms of an element gives the sort that its note names. Unless the quantity names an element, that atom can be of another element from one member to the next, as the one that binds comes first. Outside metals each face has its own zero, its vacuum level, so a change of binding energy between faces includes that of their potentials, and spectra wouldn't show it as it stands. Members can differ in their site and coverage, and their own records have the known errors."], "members": [{"member": "bare monoclinic HfO₂(-111)", "note": "1s of F in C4F8, bonded to C, and to Hf of the surface; counted from free C4F8's F bonded to C; its sort is unchecked against measurements", "r²SCAN": -0.5, "HSE06": -0.5, "PBEsol": -0.59}, {"member": "hydroxylated monoclinic HfO₂(-111), with 2.3 terminal OH and 2.3 bridging OH per nm²", "note": "1s of F in C4F8, bonded to C, and to Hf of the surface; counted from free C4F8's F bonded to C; its sort is unchecked against measurements", "r²SCAN": -0.65, "HSE06": -0.64, "PBEsol": -0.75}], "agreement": {"margin": 0.1, "all methods": {"on_each_member's_sign": {"agree": 2, "disagree": 0}, "on_each_pair's_order": {"agree": 1, "disagree": 0}}, "HSE06 against r²SCAN": {"on_each_member's_sign": {"agree": 2, "disagree": 0}, "on_each_pair's_order": {"agree": 1, "disagree": 0}, "mean_difference": 0.005, "mean_absolute_difference_as_percent_of_the_mean_size": 0.9, "mean_absolute_difference_in_changes_between_members_as_percent_of_their_mean_size": 6.7}, "PBEsol against r²SCAN": {"on_each_member's_sign": {"agree": 2, "disagree": 0}, "on_each_pair's_order": {"agree": 1, "disagree": 0}, "mean_difference": -0.095, "mean_absolute_difference_as_percent_of_the_mean_size": 16.5, "mean_absolute_difference_in_changes_between_members_as_percent_of_their_mean_size": 6.7}}}, {"quantity": "C 1s binding energy from the clean face's vacuum level, in eV", "methods_and_checks": ["Plane-wave PAW DFT in VASP 6.6.1, as the difference of total energies with and without a core hole, corrected on a surface for the hole's periodic images. Each functional takes the same structure, which r²SCAN+rVV10 in our DFT code relaxed, mostly from a learned potential's proposal. Each element's binding energies are tied to one measured line, so the functionals' agreement on their size shows little, and it's their changes between members that test them. The runs have a frozen core, and on our test molecules r²SCAN's 2p shifts of Al, Si, P and S were on average 6 to 7% larger than all-electron PySCF's, by up to 0.6 eV, and some metals' were off by as large a share or more. A small shift whose initial- and final-state parts nearly cancel can be off by a larger one. A member with unlike atoms of an element gives the sort that its note names. Unless the quantity names an element, that atom can be of another element from one member to the next, as the one that binds comes first. Outside metals each face has its own zero, its vacuum level, so a change of binding energy between faces includes that of their potentials, and spectra wouldn't show it as it stands. Members can differ in their site and coverage, and their own records have the known errors."], "members": [{"member": "bare monoclinic HfO₂(-111)", "note": "1s of C in C4F8, bonded to 2 F and 2 C; its sort is unchecked against measurements", "r²SCAN": 296.77, "HSE06": 297.04, "PBEsol": 296.59}, {"member": "hydroxylated monoclinic HfO₂(-111), with 2.3 terminal OH and 2.3 bridging OH per nm²", "note": "1s of C in C4F8, bonded to 2 F and 2 C; its sort is unchecked against measurements", "r²SCAN": 296.63, "HSE06": 296.89, "PBEsol": 296.44}], "agreement": {"margin": 0.1, "all methods": {"on_each_member's_sign": {"agree": 2, "disagree": 0}, "on_each_pair's_order": {"agree": 1, "disagree": 0}}, "HSE06 against r²SCAN": {"on_each_member's_sign": {"agree": 2, "disagree": 0}, "on_each_pair's_order": {"agree": 1, "disagree": 0}, "mean_difference": 0.265, "mean_absolute_difference_as_percent_of_the_mean_size": 0.1, "mean_absolute_difference_in_changes_between_members_as_percent_of_their_mean_size": 7.1}, "PBEsol against r²SCAN": {"on_each_member's_sign": {"agree": 2, "disagree": 0}, "on_each_pair's_order": {"agree": 1, "disagree": 0}, "mean_difference": -0.185, "mean_absolute_difference_as_percent_of_the_mean_size": 0.1, "mean_absolute_difference_in_changes_between_members_as_percent_of_their_mean_size": 7.1}}}, {"quantity": "shift from free C4F8's C bonded to 2 F and 2 C, in eV", "methods_and_checks": ["Plane-wave PAW DFT in VASP 6.6.1, as the difference of total energies with and without a core hole, corrected on a surface for the hole's periodic images. Each functional takes the same structure, which r²SCAN+rVV10 in our DFT code relaxed, mostly from a learned potential's proposal. Each element's binding energies are tied to one measured line, so the functionals' agreement on their size shows little, and it's their changes between members that test them. The runs have a frozen core, and on our test molecules r²SCAN's 2p shifts of Al, Si, P and S were on average 6 to 7% larger than all-electron PySCF's, by up to 0.6 eV, and some metals' were off by as large a share or more. A small shift whose initial- and final-state parts nearly cancel can be off by a larger one. A member with unlike atoms of an element gives the sort that its note names. Unless the quantity names an element, that atom can be of another element from one member to the next, as the one that binds comes first. Outside metals each face has its own zero, its vacuum level, so a change of binding energy between faces includes that of their potentials, and spectra wouldn't show it as it stands. Members can differ in their site and coverage, and their own records have the known errors."], "members": [{"member": "bare monoclinic HfO₂(-111)", "note": "1s of C in C4F8, bonded to 2 F and 2 C; counted from free C4F8's C bonded to 2 F and 2 C; its sort is unchecked against measurements", "r²SCAN": -0.33, "HSE06": -0.31, "PBEsol": -0.39}, {"member": "hydroxylated monoclinic HfO₂(-111), with 2.3 terminal OH and 2.3 bridging OH per nm²", "note": "1s of C in C4F8, bonded to 2 F and 2 C; counted from free C4F8's C bonded to 2 F and 2 C; its sort is unchecked against measurements", "r²SCAN": -0.47, "HSE06": -0.45, "PBEsol": -0.54}], "agreement": {"margin": 0.1, "all methods": {"on_each_member's_sign": {"agree": 2, "disagree": 0}, "on_each_pair's_order": {"agree": 1, "disagree": 0}}, "HSE06 against r²SCAN": {"on_each_member's_sign": {"agree": 2, "disagree": 0}, "on_each_pair's_order": {"agree": 1, "disagree": 0}, "mean_difference": 0.02, "mean_absolute_difference_as_percent_of_the_mean_size": 5.0, "mean_absolute_difference_in_changes_between_members_as_percent_of_their_mean_size": 0.0}, "PBEsol against r²SCAN": {"on_each_member's_sign": {"agree": 2, "disagree": 0}, "on_each_pair's_order": {"agree": 1, "disagree": 0}, "mean_difference": -0.065, "mean_absolute_difference_as_percent_of_the_mean_size": 16.3, "mean_absolute_difference_in_changes_between_members_as_percent_of_their_mean_size": 7.1}}}, {"quantity": "shift from the substrate's own line, of a surface atom that the species has changed, in eV", "methods_and_checks": ["Plane-wave PAW DFT in VASP 6.6.1, as the difference of total energies with and without a core hole, corrected on a surface for the hole's periodic images. Each functional takes the same structure, which r²SCAN+rVV10 in our DFT code relaxed, mostly from a learned potential's proposal. Each element's binding energies are tied to one measured line, so the functionals' agreement on their size shows little, and it's their changes between members that test them. The runs have a frozen core, and on our test molecules r²SCAN's 2p shifts of Al, Si, P and S were on average 6 to 7% larger than all-electron PySCF's, by up to 0.6 eV, and some metals' were off by as large a share or more. A small shift whose initial- and final-state parts nearly cancel can be off by a larger one. A member with unlike atoms of an element gives the sort that its note names. Unless the quantity names an element, that atom can be of another element from one member to the next, as the one that binds comes first. Outside metals each face has its own zero, its vacuum level, so a change of binding energy between faces includes that of their potentials, and spectra wouldn't show it as it stands. Members can differ in their site and coverage, and their own records have the known errors."], "members": [{"member": "bare monoclinic HfO₂(-111)", "note": "4f7/2 of surface Hf bonded to 6 O, and to F of the species; its sort is unchecked against measurements", "r²SCAN": -0.04, "HSE06": -0.02, "PBEsol": -0.03}, {"member": "hydroxylated monoclinic HfO₂(-111), with 2.3 terminal OH and 2.3 bridging OH per nm²", "note": "4f7/2 of surface Hf bonded to 6 O, and to F of the species; its sort is unchecked against measurements", "r²SCAN": 0.19, "HSE06": 0.22, "PBEsol": 0.19}], "agreement": {"margin": 0.1, "all methods": {"on_each_member's_sign": {"agree": 1, "disagree": 0, "too_close_to_tell": 1}, "on_each_pair's_order": {"agree": 1, "disagree": 0}}, "HSE06 against r²SCAN": {"on_each_member's_sign": {"agree": 1, "disagree": 0, "too_close_to_tell": 1}, "on_each_pair's_order": {"agree": 1, "disagree": 0}, "mean_difference": 0.025, "mean_absolute_difference_as_percent_of_the_mean_size": 21.7, "mean_absolute_difference_in_changes_between_members_as_percent_of_their_mean_size": 4.3}, "PBEsol against r²SCAN": {"on_each_member's_sign": {"agree": 1, "disagree": 0, "too_close_to_tell": 1}, "on_each_pair's_order": {"agree": 1, "disagree": 0}, "mean_difference": 0.005, "mean_absolute_difference_as_percent_of_the_mean_size": 4.3, "mean_absolute_difference_in_changes_between_members_as_percent_of_their_mean_size": 4.3}}}]}